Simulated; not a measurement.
{"formula": "Zr3TiRu4", "space_group": "Pmmm", "property": "relaxed structure and formation energy", "method": {"name": "r²SCAN", "program": "dft", "known_error": "On alloys and other crystals with few anions or none in our tests, it missed measured formation enthalpies by 0.05 eV per atom and volumes by 1.5% on average. Its competing phases and elements may have used any of our builds. Put on one zero, their energies agreed within 0.13 meV per atom in nine of ten, but about one magnetic run in fifty ended in another state."}, "notes": ["A learned potential took the relaxation's first steps, and DFT finished it. No distortion of lower symmetry was looked for, except any that an order of spins or orbitals brings, so the crystal may be unstable against one.", "The hull is built from a list of measured and predicted phases of these elements, in the same method. Most of those were relaxed by a learned potential and then loosely by DFT, which in a few left the potential's cell as it was.", "In our tests the cohesive energies of 22 transition metals missed by 0.4 eV per atom on average, and a compound carries its elements' errors in proportion.", "The states at the Fermi level are averaged over about 0.1 eV.", "A label such as Zr1 counts that element's sites, in the structure's order.", "The formation energy is relative to ω-Zr (lower in r²SCAN than its usual form), ω-Ti (lower in r²SCAN than its usual form) and hcp Ru.", "Our list of phases has no other structure of this formula, so none was compared."], "structure": {"cell": {"a": 3.218, "b": 4.548, "c": 9.087}, "sites": [["Zr", "1a", 0, 0, 0], ["Zr", "2r", 0, 0.5, 0.2563], ["Ti", "1c", 0, 0, 0.5], ["Ru", "1f", 0.5, 0.5, 0], ["Ru", "1h", 0.5, 0.5, 0.5], ["Ru", "2s", 0.5, 0, 0.2595]], "relaxed_in": "r²SCAN", "before_relaxation": {"source": "a calculated one from the Alexandria database", "space_group": "Pmmm", "cell": {"a": 3.229, "b": 4.577, "c": 9.141}, "sites": [["Zr", "1a", 0, 0, 0], ["Zr", "2r", 0, 0.5, 0.2562], ["Ti", "1c", 0, 0, 0.5], ["Ru", "1f", 0.5, 0.5, 0], ["Ru", "1h", 0.5, 0.5, 0.5], ["Ru", "2s", 0.5, 0, 0.2601]]}}, "values": {"formation_energy_eV_per_atom": -0.718, "energy_above_hull_meV_per_atom": 32, "cohesive_energy_eV_per_atom": 6.59, "band_gap_eV": 0.0, "states_at_fermi_level_per_eV_per_atom": 0.25, "unenhanced_sommerfeld_coefficient_mJ_per_K2_per_mol_of_atoms": 0.59, "density_g_per_cm3": 9.06, "volume_Å3_per_atom": 16.62, "magnetic_order": "none", "dimensions_of_bonding": 3, "is_polar": false, "nearest_neighbours_Å": {"Ti–Ru": 2.71, "Zr–Ru": 2.74}, "neighbours": {"Zr1": "8 Ru (4 at 2.79 and 4 at 2.85 Å) and 6 Zr (2 at 3.22 and 4 at 3.26 Å)", "Zr2": "8 Ru (2 at 2.74, 4 at 2.79 and 2 at 2.83 Å), 2 Ti at 3.17 Å and 4 Zr (2 at 3.22 and 2 at 3.26 Å)", "Ti": "8 Ru (4 at 2.71 and 4 at 2.79 Å), 4 Zr at 3.17 Å and 2 Ti at 3.22 Å", "Ru1": "8 Zr (4 at 2.79 and 4 at 2.83 Å) and 6 Ru (2 at 3.22 and 4 at 3.28 Å)", "Ru2": "4 Zr at 2.74 Å, 4 Ti at 2.79 Å and 6 Ru (4 at 3.15 and 2 at 3.22 Å)", "Ru3": "2 Ti at 2.71 Å, 6 Zr (4 at 2.79 and 2 at 2.85 Å) and 6 Ru (2 at 3.15, 2 at 3.22 and 2 at 3.28 Å)"}, "lowest_mixture_of_other_formulas": [{"formula": "ZrRu", "space_group": "Pm-3m", "share_of_atoms": 0.75, "formation_energy_eV_per_atom": -0.72, "structure_is_from": "the Materials Project"}, {"formula": "TiRu", "space_group": "Pm-3m", "share_of_atoms": 0.25, "formation_energy_eV_per_atom": -0.839, "structure_is_from": "the Materials Project"}], "energy_above_that_mixture_meV_per_atom": 32}, "notes_on_the_results": {"notes": ["No lower state came from starting with parallel or opposed spins. The first, coarse run had moments, which died in the relaxation.", "Its electrons could fill whole bands, but these overlap the next by at least 1.76 eV."]}, "run_times": {"relaxation_and_ground_state": ["The learned potential PET-MAD, first guess at the structure, which DFT may not use (8 atoms): 11 s on 4 vCPUs (AMD EPYC).", "r²SCAN single point, 9 runs (8 atoms): from 9 s (224 k-points, light settings) to 19 s (240 k-points, spin-polarised, light settings) on 4 vCPUs (AMD EPYC), summing to 2.0 min.", "r²SCAN single point, 5 runs (16 atoms, spin-polarised, light settings): from 11 s (144 k-points) to 19 s (112 k-points) on 16 vCPUs (AMD EPYC), summing to 67 s.", "r²SCAN relaxation, 2 runs (8 atoms, 288 k-points, spin-polarised, 5 steps): 12 to 13 s each on 16 vCPUs (AMD EPYC).", "r²SCAN single point with band energies (8 atoms, 324 k-points, bands at 294 k-points): 9 s on 16 vCPUs (AMD EPYC).", "Together these used 36 vCPU-minutes."]}}